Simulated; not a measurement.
{"formula": "AgNO3", "space_group": "R3c", "property": "point defect", "of": {"defect": "Li on Ag's site"}, "method": {"name": "HSE06 supercell at one k-point, with the atoms held where r²SCAN left them after a search in PBEsol, and corrected for its size", "program": "VASP 6.6.1, with our DFT code for the band gap and the permittivities, and pydefect 0.10.1 for the correction"}, "notes": ["Charges from +2 to −2 were calculated, in a supercell of 60 atoms whose images lie 9.6 Å apart. There, at one mean-value k-point, away from Γ, VASP relaxed 15 defect structures with PBEsol, and then, with r²SCAN, the best at each charge that the defect held. A relaxation stops, often at its first step in the second functional, once it is predicted to gain under 4 meV more in the first or 8 meV in the second, and that gain is counted. One that runs out of steps may have up to 50 meV left. The size correction (after Kumagai and Oba) uses a static permittivity of 7.4 to 7.5 by axis.", "An electron that might trap itself beside it wasn't sought.", "The remaining notes are on the crystal's structure and ground state.", "r²SCAN puts Cu's and Ag's filled d levels too high, so such a compound's gap is typically 0.8 to 1.5 eV too narrow, and can close."], "caution": "Some of these results are doubtful; see the notes after them.", "structure": {"cell": {"a": 5.155, "c": 16.388}, "sites": [["Ag", "6a", 0, 0, 0], ["N", "6a", 0, 0, 0.2246], ["O", "18b", 0.1263, 0.3981, 0.3907]], "relaxed_in": "r²SCAN", "starting_structure": "a calculated one from the Materials Project"}, "values": {"stable_charges": null, "transition_levels": null}, "ground_state": {"method": "r²SCAN", "program": "our DFT code", "energy_above_hull_meV_per_atom": 0, "magnetic_order": "none"}, "notes_on_the_results": {"notes": ["VASP then ran HSE06 on two of the defect's structures and on the perfect cell, with the atoms held. Those are the states that were stable in r²SCAN or might become so, and the hybrid hasn't tested any other charge. The valence-band top is the perfect cell's highest level, moved by r²SCAN's step from its k-point to the true top, and the gap of 3.6 eV is HSE06's by our DFT code.", "Its levels in HSE06 aren't settled, since the study in r²SCAN, with self-interaction taken out, traps a hole on it, and the hybrid binds it less than that study does, and by under 0.6 eV if at all, on a structure from that study.", "Counting from the valence-band top, the study from r²SCAN's energies, in the same gap, has (+1/0) at 0.80 eV. That study's energy at a charge of +1 isn't plain r²SCAN's, whose self-interaction tends to spread a carrier. The trapped hole's energy is taken from its orbital, as calculated in the same structure without that carrier. Not all of that study's levels are settled.", "These further numbers aren't settled. By HSE06's own states, at +1 and 0, (+1/0) lies 0.45 eV above the valence-band top.", "Another form of this crystal is 4 meV per atom lower, so this one may be unstable to a distortion that this supercell can't hold."], "on_the_method": {"known_error": "This sort of defect wasn't checked systematically, but donors' levels deeper than 0.1 eV were 0.3 eV from measured ones on average, and anion vacancies' 0.5 eV."}}, "run_times": {"this_property": ["Our DFT code, r²SCAN single point (10 atoms, 108 k-points): 4 s on 4 vCPUs (AMD EPYC).", "Our DFT code, HSE06 single point with band energies (10 atoms, 108 k-points, bands at 1 k-point): 16 s on 16 vCPUs (AMD EPYC).", "Our DFT code, r²SCAN single point with band energies (10 atoms, 196 k-points, bands at 4 k-points): 11 s on 4 vCPUs (Intel Xeon).", "Our DFT code, r²SCAN DFPT Γ-point phonons, permittivity and Born charges with their ground state (10 atoms, 128 k-points, further k-points of its own for the field's response): 27 s on 4 vCPUs (AMD EPYC 9R45).", "pydefect, finite-size charge corrections, 19 runs: 2 to 5 s each on 4 vCPUs, summing to 54 s.", "Its runs, timed or not, include those on the perfect crystal, and the semilocal search for the defect's structures."]}}